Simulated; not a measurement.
{"material": "Sn(100) on Mo-ended SrMoO₃(001) (cubic perovskite structure)", "family": "metal films on metallic oxides", "design": {"metal": "Sn(100)", "substrate": "SrMoO3(001):Mo"}, "interface": "Sn(100) on Mo-ended SrMoO₃(001) (cubic perovskite structure)", "metal_structure": "β-tin", "model": "A clean film on a clean face, at 0 K. It is strained to a common cell with at least six of its atoms to a layer, and never to a smaller one or a multiple of that, even where the two lattices match, so it usually meets the face at many different sites. The work of adhesion is the work to part them, or twice the metal's surface energy if that is less. The contact angle follows from it by the Young–Dupré equation.", "method": "r²SCAN+rVV10 with PAW at 450 eV, in the DFT code. The learned potential PET-MAD searched for the face's reconstruction and the film's placing, and DFT relaxed the lowest that it found, with the ceramic's lower half held and the film's outer layers rigid. There is no dipole correction. Each material's crystal and surface energy, and an insulator's band edges, were calculated once beforehand, and aren't among this design's timed runs.", "check_against_measurements": {"summary": "No measurement of wetting was found for these crystals, so the values are unchecked. On insulating oxides and halides, the same method's changes were 0.73 J/m² off, against 0.84 for predicting none.", "properties": {}}, "warnings": ["This face's ending names its highest atoms, or an ionic crystal's highest cation, which needn't make up its whole outer plane."], "caution": "Some of these results are doubtful; see the notes after them.", "work_of_adhesion_J_per_m2": 1.19, "work_to_part_J_per_m2": 1.29, "work_to_part_before_sides_relax_J_per_m2": 1.59, "work_to_part_by_PET_MAD_J_per_m2": 0.83, "contact_angle_degrees": 0, "metal_surface_energy_J_per_m2": 0.59, "ceramic_surface_energy_mean_of_both_faces_J_per_m2": 1.56, "first_layer_above_highest_ceramic_atom_angstrom": 2.67, "first_layer_to_nearest_ceramic_atom": {"Sn–Sr": {"least_angstrom": 4.68, "mean_angstrom": 4.92}, "Sn–O": {"least_angstrom": 3.09, "mean_angstrom": 3.3}, "Sn–Mo": {"least_angstrom": 2.81, "mean_angstrom": 3.15}}, "in_the_top_angstrom_of_a_cell_of_the_bare_face": "2 O and 1 Mo", "area_angstrom2": 94.1, "film_principal_strains": [0.0401, -0.0221], "angle_as_laid_between_film_shortest_in_plane_bond_and_face_shortest_repeat_degrees": 0.0, "k_mesh": [3, 3, 1], "crystals": ["SrMoO₃ is indexed in Pm-3m, with a = 3.961 Å, as DFT relaxed it. It started from the Materials Project's entry mp-18747, which PET-MAD relaxed first."], "structure_relaxed_by_PET_MAD": {"cell_angstrom": [[3.961, 7.922, 0.0], [-7.922, 7.922, 0.0], [0.0, 0.0, 32.625]], "elements": ["Sr", "Sr", "Sr", "Sr", "Sr", "Sr", "O", "O", "O", "O", "O", "O", "Mo", "Mo", "Mo", "Mo", "Mo", "Mo", "O", "O", "O", "O", "O", "O", "O", "O", "O", "O", "O", "O", "Sr", "Sr", "Sr", "Sr", "Sr", "Sr", "O", "O", "O", "O", "O", "O", "Mo", "Mo", "Mo", "Mo", "Mo", "Mo", "O", "O", "O", "O", "O", "O", "O", "O", "O", "O", "O", "O", "Sr", "Sr", "Sr", "Sr", "Sr", "Sr", "O", "O", "O", "O", "O", "O", "Mo", "Mo", "Mo", "Mo", "Mo", "Mo", "O", "O", "O", "O", "O", "O", "O", "O", "O", "O", "O", "O", "Sn", "Sn", "Sn", "Sn", "Sn", "Sn", "Sn", "Sn", "Sn", "Sn", "Sn", "Sn", "Sn", "Sn", "Sn", "Sn", "Sn", "Sn", "Sn", "Sn", "Sn", "Sn", "Sn", "Sn", "Sn", "Sn", "Sn", "Sn", "Sn", "Sn", "Sn", "Sn", "Sn", "Sn", "Sn", "Sn", "Sn", "Sn", "Sn", "Sn"], "positions_angstrom": [[-1.969, 5.946, 5.728], [-1.969, 9.906, 5.728], [-5.93, 5.946, 5.728], [-5.93, 9.906, 5.728], [1.992, 5.946, 5.728], [-1.969, 1.985, 5.728], [-0.004, 11.882, 5.5], [-3.965, 7.921, 5.5], [-3.965, 11.882, 5.5], [3.957, 7.921, 5.5], [-0.004, 3.96, 5.5], [-0.004, 7.921, 5.5], [-3.962, 3.962, 7.504], [-3.962, 7.923, 7.504], [-3.961, 11.884, 7.504], [-0.0, 0.001, 7.504], [-0.0, 3.962, 7.504], [-0.0, 7.923, 7.504], [-1.981, 3.962, 7.519], [-1.981, 7.923, 7.519], [-1.981, 11.884, 7.519], [-5.942, 7.923, 7.519], [1.98, 3.962, 7.519], [1.98, 7.923, 7.519], [-3.961, 5.942, 7.52], [-3.961, 9.903, 7.52], [-3.961, 13.864, 7.52], [0.0, 1.981, 7.52], [0.0, 5.942, 7.52], [0.0, 9.903, 7.52], [-1.98, 5.941, 9.514], [-1.98, 9.902, 9.514], [-5.941, 5.941, 9.514], [-5.941, 9.902, 9.514], [1.98, 5.941, 9.514], [-1.98, 1.98, 9.514], [-3.961, 3.961, 9.514], [-3.961, 7.922, 9.514], [-3.961, 11.883, 9.514], [0.0, 0.0, 9.514], [-0.0, 3.961, 9.514], [-0.0, 7.922, 9.514], [-3.963, 3.962, 11.475], [-3.96, 7.926, 11.475], [-3.962, 11.884, 11.488], [-0.003, -0.002, 11.476], [-0.0, 3.963, 11.474], [-0.001, 7.923, 11.489], [-1.981, 3.963, 11.459], [-1.976, 7.923, 11.46], [-1.984, 11.887, 11.461], [-5.942, 7.924, 11.462], [1.984, 3.962, 11.463], [1.975, 7.925, 11.46], [-3.958, 5.943, 11.46], [-3.959, 9.908, 11.457], [-3.958, 13.86, 11.459], [0.002, 1.981, 11.46], [0.001, 5.946, 11.461], [0.003, 9.9, 11.464], [-1.962, 5.972, 13.622], [-1.986, 9.912, 13.657], [-5.97, 5.922, 13.625], [-5.925, 9.929, 13.625], [1.97, 5.943, 13.655], [-2.009, 1.959, 13.622], [-3.985, 3.943, 13.433], [-3.931, 7.958, 13.427], [-3.958, 11.886, 13.493], [-7.958, 7.898, 13.429], [0.016, 3.989, 13.43], [-0.0, 7.924, 13.501], [-3.958, 3.974, 15.424], [-3.964, 7.931, 15.421], [-3.965, 11.892, 15.54], [-7.928, 7.927, 15.423], [-0.009, 3.962, 15.422], [-0.003, 7.931, 15.542], [-1.985, 3.968, 15.33], [-1.994, 7.943, 15.422], [-1.968, 11.888, 15.417], [-5.947, 7.928, 15.312], [-5.961, 11.896, 15.409], [1.985, 7.921, 15.428], [-3.96, 5.958, 15.324], [-3.955, 9.903, 15.418], [-3.974, 13.877, 15.42], [-0.005, 1.982, 15.326], [0.002, 5.932, 15.421], [-0.005, 9.925, 15.422], [-1.203, 18.841, 18.219], [-5.956, 14.025, 18.502], [-6.812, 17.161, 18.209], [-7.55, 20.377, 18.218], [-0.383, 15.712, 18.248], [-2.75, 12.89, 18.218], [-3.572, 16.032, 18.246], [-4.322, 19.28, 18.219], [-5.057, 22.499, 18.186], [-5.921, 25.64, 18.509], [-2.055, 10.291, 21.364], [-2.82, 13.378, 21.225], [-3.633, 16.54, 21.168], [-4.415, 19.71, 21.164], [-5.18, 22.882, 21.196], [-1.148, 18.394, 21.23], [-1.914, 21.483, 21.364], [-6.703, 16.804, 21.21], [-7.474, 19.98, 21.166], [-0.327, 15.223, 21.171], [-1.292, 19.053, 24.191], [-6.046, 14.3, 24.191], [-6.838, 17.469, 24.191], [-7.63, 20.637, 24.191], [-0.5, 15.884, 24.191], [-2.679, 12.716, 24.191], [-3.471, 15.884, 24.191], [-4.263, 19.053, 24.191], [-5.055, 22.222, 24.191], [-5.848, 25.391, 24.191], [-2.085, 10.339, 27.125], [-2.877, 13.508, 27.125], [-3.669, 16.676, 27.125], [-4.461, 19.845, 27.125], [-5.253, 23.014, 27.125], [-1.094, 18.261, 27.125], [-1.886, 21.43, 27.125], [-6.64, 16.676, 27.125], [-7.432, 19.845, 27.125], [-0.302, 15.092, 27.125]]}, "structure_relaxed_by_DFT": {"cell_angstrom": [[3.961, 7.922, 0.0], [-7.922, 7.922, 0.0], [0.0, 0.0, 32.625]], "elements": ["Sr", "Sr", "Sr", "Sr", "Sr", "Sr", "O", "O", "O", "O", "O", "O", "Mo", "Mo", "Mo", "Mo", "Mo", "Mo", "O", "O", "O", "O", "O", "O", "O", "O", "O", "O", "O", "O", "Sr", "Sr", "Sr", "Sr", "Sr", "Sr", "O", "O", "O", "O", "O", "O", "Mo", "Mo", "Mo", "Mo", "Mo", "Mo", "O", "O", "O", "O", "O", "O", "O", "O", "O", "O", "O", "O", "Sr", "Sr", "Sr", "Sr", "Sr", "Sr", "O", "O", "O", "O", "O", "O", "Mo", "Mo", "Mo", "Mo", "Mo", "Mo", "O", "O", "O", "O", "O", "O", "O", "O", "O", "O", "O", "O", "Sn", "Sn", "Sn", "Sn", "Sn", "Sn", "Sn", "Sn", "Sn", "Sn", "Sn", "Sn", "Sn", "Sn", "Sn", "Sn", "Sn", "Sn", "Sn", "Sn", "Sn", "Sn", "Sn", "Sn", "Sn", "Sn", "Sn", "Sn", "Sn", "Sn", "Sn", "Sn", "Sn", "Sn", "Sn", "Sn", "Sn", "Sn", "Sn", "Sn"], "positions_angstrom": [[-1.969, 5.946, 5.728], [-1.969, 9.906, 5.728], [-5.93, 5.946, 5.728], [-5.93, 9.906, 5.728], [1.992, 5.946, 5.728], [-1.969, 1.985, 5.728], [-0.004, 11.882, 5.5], [-3.965, 7.921, 5.5], [-3.965, 11.882, 5.5], [3.957, 7.921, 5.5], [-0.004, 3.96, 5.5], [-0.004, 7.921, 5.5], [-3.962, 3.962, 7.504], [-3.962, 7.923, 7.504], [-3.961, 11.884, 7.504], [-0.0, 0.001, 7.504], [-0.0, 3.962, 7.504], [-0.0, 7.923, 7.504], [-1.981, 3.962, 7.519], [-1.981, 7.923, 7.519], [-1.981, 11.884, 7.519], [-5.942, 7.923, 7.519], [1.98, 3.962, 7.519], [1.98, 7.923, 7.519], [-3.961, 5.942, 7.52], [-3.961, 9.903, 7.52], [-3.961, 13.864, 7.52], [0.0, 1.981, 7.52], [0.0, 5.942, 7.52], [0.0, 9.903, 7.52], [-1.98, 5.941, 9.514], [-1.98, 9.902, 9.514], [-5.941, 5.941, 9.514], [-5.941, 9.902, 9.514], [1.98, 5.941, 9.514], [-1.98, 1.98, 9.514], [-3.961, 3.961, 9.514], [-3.961, 7.922, 9.514], [-3.961, 11.883, 9.514], [0.0, 0.0, 9.514], [0.0, 3.961, 9.514], [0.0, 7.922, 9.514], [-3.96, 3.964, 11.465], [-3.962, 7.924, 11.464], [-3.961, 11.885, 11.475], [0.0, 0.003, 11.464], [-0.001, 3.962, 11.465], [-0.0, 7.924, 11.474], [-1.981, 3.963, 11.447], [-1.978, 7.922, 11.444], [-1.983, 11.887, 11.444], [-5.942, 7.924, 11.448], [1.982, 3.961, 11.445], [1.978, 7.926, 11.444], [-3.962, 5.944, 11.448], [-3.965, 9.907, 11.444], [-3.959, 13.863, 11.445], [-0.001, 1.983, 11.449], [-0.004, 5.946, 11.445], [0.002, 9.902, 11.445], [-1.949, 5.978, 13.591], [-1.98, 9.911, 13.632], [-5.974, 5.916, 13.591], [-5.909, 9.94, 13.591], [1.982, 5.946, 13.632], [-2.013, 1.956, 13.59], [-3.984, 3.941, 13.392], [-3.936, 7.951, 13.39], [-3.96, 11.887, 13.455], [-7.948, 7.902, 13.391], [0.022, 3.99, 13.391], [0.0, 7.928, 13.455], [-3.956, 3.976, 15.406], [-3.967, 7.922, 15.402], [-3.961, 11.89, 15.554], [-7.916, 7.935, 15.404], [-0.006, 3.96, 15.404], [-0.0, 7.929, 15.547], [-1.98, 3.967, 15.298], [-1.996, 7.939, 15.391], [-1.965, 11.882, 15.396], [-5.941, 7.929, 15.292], [-5.957, 11.898, 15.393], [1.996, 7.919, 15.394], [-3.962, 5.95, 15.298], [-3.954, 9.893, 15.396], [-3.969, 13.886, 15.396], [-0.001, 1.986, 15.299], [0.007, 5.933, 15.393], [-0.009, 9.925, 15.394], [-1.127, 18.699, 18.172], [-5.964, 13.912, 18.408], [-6.763, 17.033, 18.136], [-7.656, 20.145, 18.187], [-0.315, 15.598, 18.185], [-2.826, 13.016, 18.175], [-3.636, 16.116, 18.187], [-4.218, 19.504, 18.188], [-5.114, 22.601, 18.142], [-5.913, 25.724, 18.415], [-2.046, 10.209, 21.281], [-2.83, 13.32, 21.148], [-3.604, 16.528, 21.084], [-4.4, 19.698, 21.091], [-5.195, 22.87, 21.116], [-1.134, 18.426, 21.145], [-1.92, 21.545, 21.278], [-6.682, 16.799, 21.116], [-7.48, 19.962, 21.091], [-0.356, 15.212, 21.085], [-1.287, 19.045, 24.124], [-6.04, 14.292, 24.124], [-6.833, 17.46, 24.124], [-7.625, 20.629, 24.124], [-0.495, 15.876, 24.124], [-2.674, 12.707, 24.124], [-3.466, 15.876, 24.124], [-4.258, 19.045, 24.124], [-5.05, 22.214, 24.124], [-5.842, 25.382, 24.124], [-2.08, 10.331, 27.057], [-2.872, 13.5, 27.057], [-3.664, 16.668, 27.057], [-4.456, 19.837, 27.057], [-5.248, 23.006, 27.057], [-1.089, 18.253, 27.057], [-1.881, 21.422, 27.057], [-6.634, 16.668, 27.057], [-7.427, 19.837, 27.057], [-0.297, 15.084, 27.057]]}, "work_of_adhesion_is_capped": "The calculated work to part is larger than the metal's own work of cohesion, so the work of adhesion is the latter. The work to part is the interface's, and a margin of under about 0.1 J/m² doesn't settle which would break first.", "notes_on_the_results": {"known_limit": "There is no Hubbard U, and no spin unless the metal is a magnet, so the oxide's metal ions at the cut face may be poorly described. "}, "run_times": ["search of a film's placings with PET-MAD (130 atoms): 87 s on 16 vCPUs (AMD EPYC).", "r²SCAN+rVV10 relaxation of a slab, 5 runs (40 to 130 atoms): 54 to 438 s each on 16 vCPUs (AMD EPYC)."]}